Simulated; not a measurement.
{"formula": "FeSe2", "space_group": "Pnnm", "property": "the elastic constants, and the bulk, shear and Young's moduli", "method": {"name": "small strains, starting from the crystal as relaxed in optB86b-vdW", "program": "VASP 6.6.1", "run_in": "optB86b-vdW", "as_run": ["VASP strained the relaxed crystal, in optB86b-vdW."], "in_general": "The cell is strained slightly along each independent direction, its atoms are relaxed, and the elastic constants are read from the stresses, in the ground state's own method and magnetic order. The moduli are Hill's means for a dense polycrystal at 0 K. They say how a perfect crystal gives at first, and nothing of when it yields or breaks. Our DFT code, VASP or ABINIT gives the forces and stresses, and our own scripts fit the constants to them. Outside our DFT code they also relax the atoms, and they correct VASP's stress for its cutoff."}, "notes": ["VASP strained the relaxed crystal, in optB86b-vdW."], "structure": {"cell": {"a": 4.789, "b": 5.758, "c": 3.576}, "sites": [["Fe", "2a", 0, 0, 0], ["Se", "4g", 0.2182, 0.3666, 0]], "relaxed_in": "optB86b-vdW", "starting_structure": "a measured one from the Crystallography Open Database"}, "values": {"bulk_modulus_in_GPa": 127, "shear_modulus_in_GPa": 96, "Young's_modulus_in_GPa": 229}, "notes_on_the_results": {"notes": ["Elastic constants in GPa (atoms relaxed under strains of about 1%, x along a and y in the plane of a and b): C₁₁ = 226, C₁₂ = 48.7, C₁₃ = 90.7, C₂₂ = 303, C₂₃ = 45.8, C₃₃ = 242, C₄₄ = 72.1, C₅₅ = 106, C₆₆ = 118.", "A polycrystal, by Hill's mean: bulk modulus 127 GPa, shear modulus 95.7 GPa, Young's modulus 229 GPa, Poisson's ratio 0.20."]}, "run_times": {"this_calculation": ["The learned potential PET-OMat, finite-difference Hessian to precondition DFT's relaxation, 6 runs (6 atoms): 12 to 13 s each on 4 vCPUs (AMD EPYC), summing to 77 s.", "VASP, optB86b-vdW relaxation in a fixed cell for the elastic constants, 6 runs (6 atoms, 3,192 k-points): from 8.1 min to 14 min (both of those: 3 steps) on 16 vCPUs, summing to 62 min.", "Together these used 17 vCPU-hours."]}}